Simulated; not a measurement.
{"formula": "Ca2ZnGe2", "space_group": "C2/m", "property": "relaxed structure and formation energy", "method": {"name": "r²SCAN", "program": "dft", "known_error": "On alloys and other crystals with few anions or none in our tests, it missed measured formation enthalpies by 0.05 eV per atom and volumes by 1.5% on average. Its competing phases and elements may have used any of our builds. Put on one zero, their energies agreed within 0.13 meV per atom in nine of ten, but about one magnetic run in fifty ended in another state."}, "notes": ["A learned potential took the relaxation's first steps, and DFT finished it. No distortion of lower symmetry was looked for, except any that an order of spins or orbitals brings, so the crystal may be unstable against one.", "The hull is built from a list of measured and predicted phases of these elements, in the same method. Most of those were relaxed by a learned potential and then loosely by DFT, which in a few left the potential's cell as it was.", "The states at the Fermi level are averaged over about 0.1 eV.", "A label such as Ca1 counts that element's sites, in the structure's order.", "The formation energy is relative to fcc Ca, hcp Zn and diamond Ge.", "Our list of phases has no other structure of this formula, so none was compared."], "values": {"formation_energy_eV_per_atom": -0.636, "energy_above_hull_meV_per_atom": 41, "cohesive_energy_eV_per_atom": 3.32, "band_gap_eV": 0.0, "states_at_fermi_level_per_eV_per_atom": 0.13, "unenhanced_sommerfeld_coefficient_mJ_per_K2_per_mol_of_atoms": 0.31, "density_g_per_cm3": 4.37, "volume_Å3_per_atom": 22.1, "magnetic_order": "none", "dimensions_of_bonding": 3, "is_polar": false, "nearest_neighbours_Å": {"Zn–Ge": 2.56, "Ge–Ge": 2.59, "Ca–Ge": 3.09}, "neighbours": {"Ca1": "7 Ge at 3.09 to 3.33 Å, 4 Zn (2 at 3.09, 1 at 3.19 and 1 at 3.22 Å) and 4 Ca (1 at 3.65, 1 at 3.71 and 2 at 3.85 Å)", "Ca2": "6 Ge (2 at 3.09, 1 at 3.13 and 3 at 3.14 Å), 2 Zn at 3.34 Å and 6 Ca at 3.43 to 3.85 Å", "Zn": "4 Ge (1 at 2.56, 2 at 2.61 and 1 at 2.69 Å) and 6 Ca at 3.09 to 3.34 Å", "Ge1": "1 Ge at 2.59 Å, 3 Zn (2 at 2.61 and 1 at 2.69 Å) and 6 Ca at 3.09 to 3.33 Å", "Ge2": "1 Zn at 2.56 Å, 1 Ge at 2.62 Å (Zn–Ge–Ge 113°) and 7 Ca at 3.09 to 3.14 Å"}, "shortest_distances_of_other_pairs_Å": {"Zn–Zn": 3.63}, "lowest_mixture_of_other_formulas": [{"formula": "CaZnGe", "space_group": "P6_3/mmc", "share_of_atoms": 0.6, "formation_energy_eV_per_atom": -0.624, "structure_is_from": "the Materials Project"}, {"formula": "CaGe", "space_group": "Cmcm", "share_of_atoms": 0.4, "formation_energy_eV_per_atom": -0.757, "structure_is_from": "the Materials Project"}], "energy_above_that_mixture_meV_per_atom": 41}, "structure": {"cell": {"a": 10.642, "b": 4.497, "c": 10.55, "beta": 118.88}, "sites": [["Ca", "4i", 0.0106, 0, 0.3294], ["Ca", "4i", 0.1836, 0, 0.1033], ["Zn", "4i", 0.2797, 0, 0.6472], ["Ge", "4i", 0.3614, 0, 0.4423], ["Ge", "4i", 0.4829, 0, 0.115]], "relaxed_in": "r²SCAN", "before_relaxation": {"source": "a calculated one from the Alexandria database", "space_group": "C2/m", "cell": {"a": 10.747, "b": 4.529, "c": 10.592, "beta": 118.75}, "sites": [["Ca", "4i", 0.0091, 0, 0.3287], ["Ca", "4i", 0.1835, 0, 0.1026], ["Zn", "4i", 0.2799, 0, 0.6481], ["Ge", "4i", 0.3612, 0, 0.4408], ["Ge", "4i", 0.4809, 0, 0.1147]]}}, "notes_on_the_results": {"notes": ["The relaxed crystal is itself among the listed phases, one from Alexandria.", "No moments survive from a start with parallel spins.", "It has no gap, as the valence and conduction bands overlap, by at least 0.67 eV."]}, "run_times": {"relaxation_and_ground_state": ["The learned potential PET-MAD, first guess at the structure, which DFT may not use (10 atoms): 20 s on 4 vCPUs (AMD EPYC).", "r²SCAN single point, 2 runs (10 atoms): 16 s (50 k-points, spin-polarised) and 16 s (192 k-points, light settings) on 4 vCPUs (AMD EPYC).", "r²SCAN single point, 2 runs (10 atoms): 8 s (192 k-points, spin-polarised, light settings) and 13 s (450 k-points) on 16 vCPUs (AMD EPYC).", "r²SCAN relaxation (10 atoms, 196 k-points, 6 steps): 13 s on 16 vCPUs (AMD EPYC).", "r²SCAN single point with band energies, 3 runs (10 atoms, 240 k-points): from 9 s (bands at 20 k-points) to 16 s (bands at 278 k-points) on 16 vCPUs (AMD EPYC), summing to 35 s.", "Together these used 22 vCPU-minutes."]}}